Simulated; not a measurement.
{"formula": "InSbO4", "space_group": "P2_1/c", "property": "orbital make-up of the electronic states", "method": {"name": "r²SCAN, with Löwdin's projections of the states", "program": "our DFT code", "known_error": "In our tests on 61 crystals, our DFT code and VASP agreed within 0.05 eV on a centre and 1 point on a share nine times in ten, but another choice of orbitals often changes a share by 10 to 60% of itself, and typically moves a centre by 0.1 eV, or by 0.3 for an early metal's d and 0.7 for a metal's p."}, "notes": ["Our DFT code projects the states on free atoms' orbitals, made orthogonal by Löwdin's method, and our own script averages over energy, so counts and shares are approximate.", "A shell's centre is the mean energy of the middle 80% of its filled states, over all its element's atoms, and its marks are the means around their 10% and 90% points. Its count includes its share of the bonds, so a formally empty shell has one too.", "What a shell has below the lowest energy that is counted, as in the 2s bands of N, O and F, is left out, so its count can be short.", "Energies are from the valence-band top, and states are counted down to −12 eV, or −17 for In 5s and Sb 5s. A shell may have gaps between its marks, so its centre is a mean and needn't be a level. Weight in a distant band can pull a mark far out, and the centre too.", "The shares of the highest filled and the lowest empty state are means over any states that are degenerate with them. Those within 0.3 eV can differ, since a flatter band nearby can outweigh that state.", "The rest of the states lies in shells that aren't named, such as most elements' outer s, or in no orbital, as between the atoms.", "These states are calculated without spin–orbit coupling, which would split In 5p and Sb 5p.", "The remaining notes are on the crystal's structure and ground state.", "The crystal lies 12 meV per atom above another structure of this formula, one from Alexandria in space group P2_1/c too but with its atoms arranged differently.", "The gap of an oxide of Zn, Cd, In or tetravalent Sn in r²SCAN is often half the real one."], "structure": {"cell": {"a": 7.516, "b": 5.245, "c": 7.434, "beta": 100.9}, "sites": [["In", "4e", 0.1587, 0.2427, 0.3575], ["Sb", "4e", 0.3311, 0.7478, 0.1854], ["O", "4e", 0.1001, 0.5698, 0.1861], ["O", "4e", 0.193, 0.0547, 0.1032], ["O", "4e", 0.3221, 0.6039, 0.9364], ["O", "4e", 0.4335, 0.0776, 0.8061]], "relaxed_in": "r²SCAN", "starting_structure": "a calculated one from the Materials Project"}, "values": {"filled_shells": {"In 5s": {"electrons_per_atom": 0.5, "centre_eV": -4.73, "lower_mark_eV": -6.4, "upper_mark_eV": -2.9}, "In 5p": {"electrons_per_atom": 0.7, "centre_eV": -2.95, "lower_mark_eV": -4.9, "upper_mark_eV": -1.4}, "Sb 5s": {"electrons_per_atom": 0.7, "centre_eV": -7.93, "lower_mark_eV": -9.4, "upper_mark_eV": -5.2}, "Sb 5p": {"electrons_per_atom": 1.1, "centre_eV": -4.43, "lower_mark_eV": -6.5, "upper_mark_eV": -2.4}, "O 2p": {"electrons_per_atom": 5.0, "centre_eV": -2.14, "lower_mark_eV": -5.5, "upper_mark_eV": -0.3}}, "shares_within_0.3_eV_of_the_valence_band_top_percent": {"O 2p": 97, "the rest": 2}, "shares_within_0.3_eV_of_the_conduction_band_bottom_percent": {"Sb 5s": 29, "In 5s": 28, "O 2p": 14, "In 5p": 1, "Sb 5p": 1, "the rest": 26}, "shares_of_the_highest_filled_state_percent": {"O 2p": 98, "the rest": 2}, "shares_of_the_lowest_empty_state_percent": {"In 5s": 32, "Sb 5s": 31, "O 2p": 9, "Sb 5p": 1, "the rest": 27}}, "ground_state": {"method": "r²SCAN", "program": "our DFT code", "energy_above_hull_meV_per_atom": 12, "magnetic_order": "none"}, "run_times": {"this_property": ["Our DFT code, r²SCAN single point with density of states (24 atoms, 80 k-points, 704-point k-mesh for the density of states): 47 s on 16 vCPUs (AMD EPYC)."]}}